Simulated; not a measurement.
{"formula": "GdFe4B", "space_group": "P6/mmm", "property": "surface energy and work function", "of": {"face": "(1 0 -1 1)", "termination": "half a plane of Gd, with Fe at 0.62 Å beneath it as cut"}, "method": {"name": "r²SCAN on a slab", "program": "dft", "known_error": "In our r²SCAN tests on four faces of Fe and Ni, work functions were 0.25 to 1.0 eV too low, and Fe's mean surface energy matched measurement; other magnets' are untested."}, "notes": ["The slab was started in the crystal's magnetic order, and no other was tried at the face.", "The surface stress is rough: in our test on one face of a metal, it went from 0.8 to 1.9 N/m with the mesh and the thickness.", "The moments are sizes, for each element's outermost atoms, however deep those lie. Each is within a sphere whose radius is about 0.4 of its atom's shortest bond, so a change in that bond at the face changes the value by that alone.", "The cut leaves half of one plane on each side, and a face that ends in a whole plane can have very different values.", "The cut breaks 28.3 Gd–Fe (2.94 to 3.25 Å), 23.6 Fe–Fe (2.50 to 2.94 Å), 7.1 Gd–B (2.94 Å), 4.7 Fe–B (2.11 Å) and 2.4 Gd–Gd (3.54 Å) bonds per nm², for the two new faces together.", "The slab is bare and stoichiometric. A learned potential (PET-OMat, with Tb for Gd) chose its cut and starting positions, from which r²SCAN relaxed it. A reconstruction may have been missed, and no other thickness was tried.", "The remaining notes are on the crystal's structure and ground state.", "r²SCAN can give a metal moments that are too large, or that the real one lacks, and can choose the wrong order."], "values": {"surface_energy_J_per_m2": 2.17, "work_function_eV": 3.53, "tensile_surface_stress_averaged_over_directions_N_per_m": 0.8, "outer_atoms_move_out_from_slab_middle_A": {"Gd": -0.01}, "moment_within_spheres_of_topmost_atoms_μB": {"Gd": 7.32, "Fe": 3.0}, "their_moment_within_spheres_in_the_crystal_μB": {"Gd": 7.31, "Fe": 2.82}}, "structure": {"cell": {"a": 5.093, "c": 7.072}, "sites": [["Gd", "1a", 0, 0, 0], ["Gd", "1b", 0, 0, 0.5], ["Fe", "2c", "1/3", "2/3", 0], ["Fe", "6i", 0.5, 0, 0.2851], ["B", "2d", "1/3", "2/3", 0.5]], "relaxed_in": "r²SCAN", "starting_structure": "a calculated one from the Materials Project", "slab": {"atoms": 72, "thickness_A": 11.2, "surface_cell": {"a": 5.09, "b": 16.67, "gamma": 90.0}}}, "ground_state": {"method": "r²SCAN", "program": "dft", "energy_above_hull_meV_per_atom": 0, "magnetic_order": "ferrimagnetic"}, "notes_on_the_results": {"notes": ["Another cut of this face gives 2.18 J/m², as the mean of its two sides."]}, "run_times": {"this_property": ["The learned potential PET-OMat, first guess at the structure, which DFT may not use (12 atoms): 7 s on 4 vCPUs (AMD EPYC).", "The learned potential PET-OMat, screening and relaxations of candidate slabs, 3 runs (at most 96 atoms): from 58 s (1 face) to 2.7 min (12 faces) on 16 vCPUs (AMD EPYC), summing to 5.1 min.", "r²SCAN relaxation in a fixed cell, 4 runs (spin-polarised, cell with vacuum): from 88 s (24 atoms, 64 k-points, 6 steps) to 8.5 min (36 atoms, 64 k-points, 5 steps) on 16 vCPUs, summing to 17 min.", "r²SCAN single point, 8 runs (spin-polarised): from 30 s (12 atoms, 1,210 k-points) to 6.8 min (24 atoms, 792 k-points) on 16 vCPUs, summing to 22 min.", "Together these used 12 vCPU-hours.", "These runs were for 4 cuts of its faces together."]}}